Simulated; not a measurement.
{"formula": "LaRuBN", "space_group": "P4/nmm", "property": "orbital make-up of the electronic states", "method": {"name": "r²SCAN, with Löwdin's projections of the states", "program": "our DFT code", "known_error": "In our tests on 61 crystals, our DFT code and VASP agreed within 0.05 eV on a centre and 1 point on a share nine times in ten, but another choice of orbitals often changes a share by 10 to 60% of itself, and typically moves a centre by 0.1 eV, or by 0.3 for an early metal's d and 0.7 for a metal's p."}, "notes": ["Our DFT code projects the states on free atoms' orbitals, made orthogonal by Löwdin's method, and our own script averages over energy, so counts and shares are approximate.", "A shell's centre is the mean energy of the middle 80% of its filled states, over all its element's atoms, and its marks are the means around their 10% and 90% points. Its count includes its share of the bonds, so a formally empty shell has one too.", "What a shell has below the lowest energy that is counted, as in the 2s bands of N, O and F, is left out, so its count can be short.", "Energies are from the Fermi level, and states are counted down to −12 eV. A shell may have gaps between its marks, so its centre is a mean and needn't be a level. Weight in a distant band can pull a mark far out, and the centre too.", "Densities of states are of both spins, and are converged to about 5%, except beside narrow peaks and in dips. Those at the Fermi level are averaged over about 0.1 eV, so beside a steep edge they take in its tail.", "The rest of the states lies in shells that aren't named, such as most elements' outer s, or in no orbital, as between the atoms. Most metals' empty p shells aren't projected on, so their neighbours' counts and shares take in part of that weight.", "The d shell of La is wide enough to take in part of the neighbours' states, so its weight in the filled states and at the Fermi level can be too high.", "The f shell of La is empty in the free atom, so its count is mixed in from other states, and its weight in the filled states and at the Fermi level depends much on the projection."], "caution": "The crystal's structure or ground state is in some doubt; see the notes after the results.", "values": {"filled_shells": {"La 5d": {"electrons_per_atom": 1.6, "centre_eV": -3.29, "lower_mark_eV": -6.3, "upper_mark_eV": -0.9}, "La 4f": {"electrons_per_atom": 0.2, "centre_eV": -2.46, "lower_mark_eV": -5.5, "upper_mark_eV": -0.7}, "Ru 4d": {"electrons_per_atom": 7.2, "centre_eV": -2.52, "lower_mark_eV": -5.5, "upper_mark_eV": -0.6}, "B 2p": {"electrons_per_atom": 2.0, "centre_eV": -4.2, "lower_mark_eV": -6.0, "upper_mark_eV": -1.2}, "N 2p": {"electrons_per_atom": 3.9, "centre_eV": -3.79, "lower_mark_eV": -6.1, "upper_mark_eV": -1.6}}, "states_at_the_fermi_level_per_eV_per_atom": 0.43, "mean_states_per_eV_per_atom_in_ranges_from_the_fermi_level": {"−1.5 to 0 eV": 0.52, "−0.3 to 0 eV": 0.45, "0 to 0.3 eV": 0.4, "0 to 1.5 eV": 0.4}, "shares_at_the_fermi_level_percent": {"Ru 4d": 62, "La 5d": 14, "B 2p": 10, "N 2p": 4, "La 4f": 2, "the rest": 7}, "states_at_the_fermi_level_per_eV_per_atom_of_its_element": {"La 5d": 0.24, "La 4f": 0.037, "Ru 4d": 1.06, "B 2p": 0.18, "N 2p": 0.069}}, "structure": {"origin_choice": 2, "cell": {"a": 3.774, "c": 7.87}, "sites": [["La", "2c", 0.25, 0.25, 0.3297], ["Ru", "2a", 0.75, 0.25, 0], ["B", "2c", 0.25, 0.25, 0.8407], ["N", "2c", 0.25, 0.25, 0.6534]], "relaxed_in": "r²SCAN", "starting_structure": "a calculated one, made by putting other elements into a structure from the Materials Project or the Crystallography Open Database and relaxing it with the learned potential PET-OMat"}, "ground_state": {"method": "r²SCAN", "program": "our DFT code", "energy_above_hull_meV_per_atom": 15, "magnetic_order": "antiferromagnetic", "kind_of_order_is_decided_in_this_method": false}, "notes_on_the_results": {"notes": ["Within 1.5 eV of the Fermi level the density of states, per eV and atom and averaged over about 0.1 eV, is highest (0.95) at −1.45 eV. Within 1.5 eV of the Fermi level it is lowest (0.31) at +0.85 eV.", "The remaining notes are on the crystal's structure and ground state.", "The magnetic order is undecided, since the lowest states are too close to rank with confidence. Only some starts reach its moments, and DFT often gives such a metal moments that the real one lacks, so this one's may not be real."]}, "run_times": {"this_property": ["Our DFT code, r²SCAN single point with density of states, 3 runs (16 atoms, 1,445-point k-mesh for the density of states, spin-polarised): from 62 s to 2.1 min (both of those: 300 k-points) on 16 vCPUs (AMD EPYC), summing to 4.3 min."]}}